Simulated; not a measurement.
{"fragment": "CHC(CF3)O", "formula": "C3HOF3", "face": "Ru(0001)", "about": "Part of a network of reactions for the thermal atomic layer deposition of Ru on itself. The slab was cut from the crystal at rev-vdW-DF2's lattice (a = 2.711, c = 4.276 Å), and is 6.4 Å thick, with its lowest 50% of atoms held. In rev-vdW-DF2's tests of this slab with Cl, CO and an adatom, a finer k-mesh than the energies' moved an energy of adsorption by up to 0.01 eV (0.5%), a wider cell (where the site was the same) by 0.01 eV (0.6%), and more held layers by 0.07 eV (3.3%), where the percentages are of those energies' mean size.", "method": "Plane-wave PAW DFT. rev-vdW-DF2 made the structures and vibrations, from starts that learned potentials proposed, and r²SCAN+rVV10, optB88-vdW and RPBE are single points on those structures. optB88-vdW is close kin to rev-vdW-DF2, so their agreement shows little, and RPBE has no dispersion, so it binds large fragments too weakly. A star marks what is adsorbed. Each fragment is alone in its cell on a clean face, where a film that grows is crowded and rough. Energies are electronic, with no zero-point energy unless they say so. The slab is Ru64, with its lowest 32 atoms held, in a cell of 1.02 nm² by 25 Å, with a dipole correction. Its k-mesh is 2×2 shifted for structures and 3×3 shifted for energies, which are extrapolated from a Gaussian smearing of 0.2 eV. Each energy had a search for lower electronic states. rev-vdW-DF2's also tested for a magnet, and the other methods have spin only where it found one. Free molecules and solids were relaxed in rev-vdW-DF2 too, in cells and meshes of their own, and each method has one cutoff for them and the slab. Atoms count as bonded within 1.22 times the sum of their covalent radii plus 0.1 Å, and hollows of different stacking aren't told apart. Wavenumbers are with the slab held still, so by the reduced mass the stretch of a bond to one of its atoms is too low, by up to about half where that atom is much the lighter.", "search": "The learned potential PET-MAD relaxed 112 starts, which were made by docking it at random sites. It then tried 96 changes to the lowest. Another learned potential relaxed 144 more starts. DFT relaxed 5 of the proposed structures.", "known_errors": ["Against 9 binding energies of H, O and small molecules on Ru, Rh and Ir, derived from measurements, the mean absolute error was 0.33 eV (29% of the mean size) in rev-vdW-DF2, 0.49 (43%) in r²SCAN+rVV10, 0.33 (29%) in optB88-vdW and 0.29 (25%) in RPBE. In rev-vdW-DF2, all of them were too strong. RPBE's error is mostly that of NH₃ and two alkanes, which it binds too weakly or not at all. In rev-vdW-DF2, 7 differences between them of over 0.2 eV (0.61 on average) were 25% off, and 100% had the right sign. So rev-vdW-DF2 missed our pass mark (0.2 eV and 25%, with differences under 50% off and 85% right in sign). Trends between faces are barely tested. No measured case had a halogen, a precursor or a large ligand, or was on Mo or a compound.", "A random 75 early fragments were searched again, about three times as hard and from another seed. In rev-vdW-DF2 that found a state over 0.1 eV lower (3% of a mean formation energy) in 6 of them, by at most 0.8 eV. The larger ones among them had had about 50 to 65 starts on PET-MAD, where later ones have 112."], "first_starts_that_became_something_else_on_PET-MAD": {"CHC(CF)O* + 2 F*": 1}, "formation_energy_eV": {"reaction": "3 CH4(g) + H2O(g) + 3 HF(g) → CHC(CF3)O* + 8 H2(g)", "rev-vdW-DF2": 4.22, "r²SCAN+rVV10": 4.43, "optB88-vdW": 4.15, "RPBE": 6.08, "range": "1.93 eV, 41% of their mean size (0.28 eV without RPBE)", "signs": "agree"}, "in_rev-vdW-DF2": {"bonded": "C to 3 Ru; C to 1 Ru; O to 1 Ru", "bonds_to_the_slab_Å": {"C1–Ru(s)": [2.05, 2.16, 2.38], "C3–Ru(s)": [2.25], "O4–Ru(s)": [2.04]}, "own_bonds_Å": {"C1–H2": 1.12, "C1–C3": 1.45, "C3–O4": 1.33, "C3–C5": 1.53, "C5–F6": 1.36, "C5–F7": 1.35, "C5–F8": 1.35}, "bader_charge_e": -0.9, "bader_charges_e": {"C1": -0.4, "H2": 0.06, "C3": 0.58, "O4": -1.0, "C5": 1.75, "F6": -0.64, "F7": -0.61, "F8": -0.63}, "work_function_eV": {"clean": 5.3, "with_it": 5.63}, "d_band_centre_of_the_bonded_atoms_when_clean_eV": -1.46, "largest_move_of_a_slab_atom_Å": 0.06, "wavenumbers_cm-1": "42 49 56 123 169 172 249 347 385 451 491 522 583 615 640 702 759 968 1074 1084 1103 1206 1249 2742", "poses_and_their_eV_above_it_on_the_structures_mesh": [["C to 3 Ru; C to 1 Ru; O to 1 Ru", 0.0], ["C to 2 Ru; O to 1 Ru", 0.06]], "structure_Å": "C1 0.00 0.00 1.53; H2 -0.82 -0.51 2.10; C3 1.32 -0.15 2.10; O4 2.27 0.78 2.01; C5 1.55 -1.08 3.30; F6 0.64 -2.08 3.34; F7 1.43 -0.38 4.46; F8 2.78 -1.64 3.28; Ru(s) 1.17 -1.04 0.03; Ru(s) -0.23 1.39 0.03; Ru(s) -1.57 -1.01 0.04; Ru(s) 2.50 1.33 0.05"}, "run_times": ["a search for a fragment's poses with the learned potential PET-MAD (72 atoms): 627 s on 16 vCPUs (Intel Xeon).", "relaxations with a learned potential, and not DFT (72 atoms): 11 s on one shared H100.", "rev-vdW-DF2 relaxation of a slab, 6 runs (64 to 72 atoms): 29 to 391 s each on 16 vCPUs (AMD EPYC, Intel Xeon).", "rev-vdW-DF2 single point on a slab, with a search for lower electronic states, 4 runs (64 to 72 atoms): 18 to 642 s each on 16 vCPUs (AMD EPYC, Intel Xeon).", "r²SCAN+rVV10 single point on a slab, with a search for lower electronic states, 2 runs (64 to 72 atoms): 115 to 171 s each on 16 vCPUs (AMD EPYC).", "optB88-vdW single point on a slab, with a search for lower electronic states, 2 runs (64 to 72 atoms): 35 to 165 s each on 16 vCPUs (AMD EPYC, Intel Xeon).", "RPBE single point on a slab, with a search for lower electronic states, 2 runs (64 to 72 atoms): 31 to 86 s each on 16 vCPUs (AMD EPYC).", "rev-vdW-DF2 force constants of an adsorbate by finite differences in the DFT code, 2 runs (72 atoms): 413 to 572 s each on 16 vCPUs (AMD EPYC)."]}